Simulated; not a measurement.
{"formula": "Ba2In7Ga", "space_group": "P-4m2", "property": "electric field gradients and quadrupole couplings", "method": {"name": "r²SCAN", "program": "dft", "known_error": "In our tests on 74 crystals, 83 quadrupole couplings of various elements lay typically 10% from the measured ones, and within 25% four times in five, though small ones can be far off."}, "notes": ["The gradients are for atoms at rest. Vzz is the tensor's principal value of largest size. A coupling is the size of eQVzz/h, for the isotope's tabulated quadrupole moment Q (Stone, IAEA, INDC(NDS)-0833, 2021). A site's number counts its element's sites in the structure's order.", "Spin–orbit coupling is left out, which can move the gradients at and beside In. In our tests it moved some heavy elements' by next to nothing, and Bi's in Bi₂Se₃ by over half."], "structure": {"cell": {"a": 4.977, "c": 11.895}, "sites": [["Ba", "2g", 0, 0.5, 0.2581], ["In", "1a", 0, 0, 0], ["In", "1b", 0.5, 0.5, 0], ["In", "1c", 0.5, 0.5, 0.5], ["In", "2g", 0, 0.5, 0.6243], ["In", "2g", 0, 0.5, 0.8629], ["Ga", "1d", 0, 0, 0.5]], "relaxed_in": "r²SCAN", "starting_structure": "a calculated one from the Alexandria database"}, "values": {"sites": {"Ba": {"Vzz_1e21_V_per_m2": 2.63, "asymmetry": 0.1, "isotope": "137Ba", "quadrupole_coupling_size_MHz": 15.0, "highest_NQR_line_MHz": 7.52}, "In1": {"Vzz_1e21_V_per_m2": -9.39, "asymmetry": 0.0, "isotope": "115In", "quadrupole_coupling_size_MHz": 175, "highest_NQR_line_MHz": 29.2}, "In2": {"Vzz_1e21_V_per_m2": -9.73, "asymmetry": 0.0, "isotope": "115In", "quadrupole_coupling_size_MHz": 182, "highest_NQR_line_MHz": 30.3}, "In3": {"Vzz_1e21_V_per_m2": -9.01, "asymmetry": 0.0, "isotope": "115In", "quadrupole_coupling_size_MHz": 168, "highest_NQR_line_MHz": 28.0}, "In4": {"Vzz_1e21_V_per_m2": 3.35, "asymmetry": 0.0, "isotope": "115In", "quadrupole_coupling_size_MHz": 62.5, "highest_NQR_line_MHz": 10.4}, "In5": {"Vzz_1e21_V_per_m2": -3.18, "asymmetry": 0.03, "isotope": "115In", "quadrupole_coupling_size_MHz": 59.4, "highest_NQR_line_MHz": 9.89}, "Ga": {"Vzz_1e21_V_per_m2": -6.48, "asymmetry": 0.0, "Vzz_axis": "along c", "isotope": "69Ga", "quadrupole_coupling_size_MHz": 26.8, "highest_NQR_line_MHz": 13.4}}}, "ground_state": {"method": "r²SCAN", "program": "dft", "energy_above_hull_meV_per_atom": 16, "magnetic_order": "none"}, "notes_on_the_results": {"notes": ["By Löwdin's projections, Ga's p orbital along the axis of Vzz holds 0.77 electrons, and the two across it 0.59 each on average. These counts move charge from anions to cations, so they compare only between sites with like neighbours, and to about 0.03 electron. In our tests an imbalance of under 0.2 electron followed the gradient poorly.", "At Ba, In1, In2, In3, In4 and In5, a coarser mesh of k-points may change the gradient by up to a quarter, or by 0.04 × 10²¹ V/m² where it is small."]}, "run_times": {"this_property": ["r²SCAN single point with electric field gradients, 2 runs (10 atoms): 21 s (648 k-points) and 29 s (1,352 k-points) on 16 vCPUs (AMD EPYC).", "r²SCAN single point (10 atoms, 294 k-points): 48 s on 4 vCPUs (AMD EPYC).", "Together these used 17 vCPU-minutes."]}}